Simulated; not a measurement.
{"formula": "GaP3O9", "space_group": "Cc", "property": "effective masses", "method": {"name": "r²SCAN without spin–orbit coupling or phonons, as the bare bands' conductivity masses, averaged over each edge's carriers at 300 K", "program": "The DFT code and BoltzTraP2 26.3.1", "known_error": "We have no test on bands as narrow as its holes', whose masses depend strongly on the functional, and whose real carriers often hop as small polarons, while in our tests the electrons' masses of 12 semiconductors were 8% off HSE06's."}, "notes": ["A carrier's mass is the harmonic mean over directions.", "The distance to the next band is the least at one k-point, among the states within 0.1 eV of the edge.", "A density-of-states mass gives the effective density of states at 300 K, and can lie under the conductivity mass where a band isn't parabolic.", "The remaining notes are on the crystal's structure and ground state.", "The gap in r²SCAN is typically 20 to 30% too narrow, by our tests."], "structure": {"cell": {"a": 13.024, "b": 18.955, "c": 9.331, "beta": 126.84}, "sites": [["Ga", "4a", 0, 0.0791, 0], ["Ga", "4a", 0.0023, 0.411, 0.0039], ["Ga", "4a", 0.4806, 0.2561, 0.9679], ["P", "4a", 0.1256, 0.1951, 0.3029], ["P", "4a", 0.1276, 0.1362, 0.8103], ["P", "4a", 0.1428, 0.4729, 0.8371], ["P", "4a", 0.2249, 0.3532, 0.711], ["P", "4a", 0.2507, 0.3156, 0.2543], ["P", "4a", 0.2661, 0.0181, 0.7755], ["P", "4a", 0.3501, 0.1379, 0.6574], ["P", "4a", 0.3536, 0.1987, 0.1548], ["P", "4a", 0.3668, 0.469, 0.681], ["O", "4a", 0.0128, 0.2113, 0.3006], ["O", "4a", 0.0252, 0.1098, 0.8225], ["O", "4a", 0.0448, 0.4652, 0.8701], ["O", "4a", 0.0864, 0.169, 0.6386], ["O", "4a", 0.0961, 0.1626, 0.1364], ["O", "4a", 0.1256, 0.4684, 0.2191], ["O", "4a", 0.1291, 0.3057, 0.5634], ["O", "4a", 0.132, 0.3392, 0.0786], ["O", "4a", 0.1503, 0.4003, 0.761], ["O", "4a", 0.1537, 0.0187, 0.1186], ["O", "4a", 0.215, 0.2621, 0.3508], ["O", "4a", 0.2171, 0.1441, 0.4654], ["O", "4a", 0.2169, 0.1904, 0.9673], ["O", "4a", 0.2259, 0.0745, 0.8594], ["O", "4a", 0.2677, 0.4062, 0.6226], ["O", "4a", 0.2816, 0.476, 0.0242], ["O", "4a", 0.3347, 0.0615, 0.7096], ["O", "4a", 0.335, 0.2719, 0.2167], ["O", "4a", 0.3377, 0.3693, 0.3889], ["O", "4a", 0.3388, 0.3224, 0.8791], ["O", "4a", 0.3575, 0.1898, 0.783], ["O", "4a", 0.367, 0.0236, 0.4343], ["O", "4a", 0.3756, 0.1423, 0.2811], ["O", "4a", 0.4012, 0.4984, 0.8528], ["O", "4a", 0.4555, 0.21, 0.1304], ["O", "4a", 0.4575, 0.139, 0.6421], ["O", "4a", 0.4772, 0.4476, 0.6814]], "relaxed_in": "r²SCAN", "starting_structure": "a calculated one from the Materials Project"}, "values": {"electron_mass_mₑ": 0.55, "electron_masses_by_direction_mₑ": {"along a": 0.53, "along b": 0.54, "normal to the ab plane": 0.57}, "electron_density_of_states_mass_mₑ": 0.54, "effective_density_of_conduction_states_at_300_K_per_cm3": 9.9e+18, "conduction_bottom_at": "Γ", "distance_to_the_next_conduction_band_eV": 1.08, "hole_mass_mₑ": 9.4, "hole_masses_by_direction_mₑ": {"at 15° from the normal to the bc plane": 5.9, "at 15° from c": 12, "along b": 16}, "hole_density_of_states_mass_mₑ": 7.4, "effective_density_of_valence_states_at_300_K_per_cm3": 5.1e+20, "valence_top_at": "Γ", "distance_to_the_next_valence_band_eV": 0.0}, "ground_state": {"method": "r²SCAN", "program": "dft", "energy_above_hull_meV_per_atom": 0, "magnetic_order": "none"}, "run_times": {"this_property": ["r²SCAN single point with band energies, 5 runs (78 atoms, 12 k-points): from 36 s (bands at 22 k-points) to 9.6 min (bands at 320 k-points) on 16 vCPUs (AMD EPYC), summing to 27 min.", "BoltzTraP2, band interpolation and Boltzmann transport (78 atoms, 17 bands, 314 irreducible k-points): 4 s on 4 vCPUs (Intel Xeon).", "Together these used 7.2 vCPU-hours."]}}